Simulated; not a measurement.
{"formula": "Bi4PdO7", "space_group": "C2/m", "property": "refractive index and optical absorption", "method": {"name": "r²SCAN by independent particles, moved to HSE06's gap, without excitons, local fields, phonons or spin–orbit coupling", "program": "dft", "known_error": "In our tests on 54 crystals with direct gaps over 1.2 eV, it missed the refractive index measured below the gap by 3% on average, while Abbe numbers were about a quarter too high, and absorption near the edge was often only half the measured."}, "notes": ["The onsets share the error of HSE06's gap. We have no test on such crystals, and in our tests on nine compounds of Pd, Pt or Ir without moments, none an oxide, fluoride or chloride, HSE06 missed the measured gap by 0.3 eV on average, either way."], "caution": "Some of these results are doubtful; see the notes after them.", "structure": {"cell": {"a": 13.112, "b": 4.003, "c": 9.144, "beta": 132.5}, "sites": [["Bi", "4i", 0.247, 0, 0.8342], ["Bi", "4i", 0.421, 0, 0.6198], ["Pd", "2a", 0, 0, 0], ["O", "2b", 0, 0.5, 0], ["O", "4i", 0.0663, 0, 0.8527], ["O", "4i", 0.2034, 0, 0.5627], ["O", "4i", 0.3672, 0, 0.3132]], "relaxed_in": "r²SCAN", "starting_structure": "a calculated one from the Open Quantum Materials Database"}, "values": {"refractive_index_at_long_wavelengths": 2.61, "electronic_permittivity": 6.82, "refractive_index_at_589_nm": 2.8, "refractive_index_at_589_nm_by_polarisation": {"nearly perpendicular to the ab plane": 2.61, "along b": 2.79, "at 8° from a": 2.99}, "birefringence_at_long_wavelengths": 0.247, "birefringence_at_589_nm": 0.384, "abbe_number": null, "onset_of_direct_absorption_at_1_per_μm_eV": 2.56, "onset_above_band_gap_eV": 1.17, "onset_of_direct_absorption_at_10_per_μm_eV": 3.14, "direct_absorption_at_589_nm_per_μm": 0.12, "efficiency_of_an_ideal_solar_cell_0.5_μm_thick_by_direct_absorption_percent": 7.4}, "ground_state": {"method": "r²SCAN", "program": "dft", "energy_above_hull_meV_per_atom": 100, "magnetic_order": "none"}, "notes_on_the_results": {"notes": ["Every transition is moved up by 1.07 eV, which makes the least direct gap 1.84 eV, as in HSE06. The band gap in HSE06 is 1.39 eV, and without phonons nothing is absorbed between the two.", "The transition across r²SCAN's least direct gap, at Γ, is forbidden or nearly so: its Kane energy 2|p|²/m is under 0.01 eV. The first transition at that point whose mean Kane energy is 1 eV or more lies 1.78 eV higher.", "Direct absorption that is under 1 per μm, but can still matter in a thick piece, begins at the least direct gap of 1.84 eV.", "Some polarisation reaches 1 per μm at 2.40 eV, and at 3.00 eV all of them do, a spread of 0.60 eV. The first polarisation lies along a and the last nearly perpendicular to the ab plane, 88° apart. In between, the strongest absorption falls back to 1.8 per μm, at 2.52 eV.", "Up to 9 eV, the mean ε₂, smoothed by 0.1 eV, has a peak of 10 at 5.8 eV.", "Light of 589 nm lies above the direct gap, so the index there is the real part of a complex one, which we haven't tested and which can change fast with the wavelength. The mean index rises by 0.2090 from 656 to 486 nm, for an Abbe number of 8.6, which doesn't count, since the crystal absorbs at or near those wavelengths.", "Sunlight (AM1.5G) offers 33.1 mA/cm² above the band gap of 1.39 eV, of which a film 500 nm thick on a mirror, with no reflection at its front, absorbs 7.6 by direct transitions. With only the radiative loss of a perfect absorber with that gap, a film's efficiency would be 7.4%. With so indirect a gap a real film also absorbs with a phonon's help, as silicon does, and could be far more efficient. That is as uncertain as the absorption near the edge.", "The shift exceeds the gap that it corrects, so the strength of the absorption near the edge is uncertain. If p, d or f levels of Bi form a band edge, spin–orbit coupling mixes them, which can brighten a weak or forbidden transition, though not one that parity forbids, and can shrink the spread between polarisations.", "Spin–orbit coupling, which is left out, narrows the least direct gap by 0.05 eV, and may move the onsets by as much.", "The remaining notes are on the crystal's structure and ground state.", "In r²SCAN, a gap as narrow as this crystal's is often half the real one, or less."]}, "run_times": {"this_property": ["HSE06 single point with band energies (12 atoms, 81 k-points, bands at 5 k-points): 22 s on 16 vCPUs (AMD EPYC).", "r²SCAN single point with independent-particle optics (12 atoms, 192 k-points, 103 bands, k·p interpolation between the k-points): 83 s on 4 vCPUs (AMD EPYC).", "r²SCAN single point with independent-particle optics (12 atoms, 192 k-points, 1 k-point for the optics, 22 empty bands): 29 s on 4 vCPUs (AMD EPYC).", "Together these used 13 vCPU-minutes."]}}